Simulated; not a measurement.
{"formula": "Ba4Pt2Ag5", "space_group": "P2/m", "property": "orbital make-up of the electronic states", "method": {"name": "r²SCAN, with Löwdin's projections of the states", "program": "our DFT code", "known_error": "In our tests on 61 crystals, our DFT code and VASP agreed within 0.05 eV on a centre and 1 point on a share nine times in ten, but another choice of orbitals often changes a share by 10 to 60% of itself, and typically moves a centre by 0.1 eV, or by 0.3 for an early metal's d and 0.7 for a metal's p."}, "notes": ["Our DFT code projects the states on free atoms' orbitals, made orthogonal by Löwdin's method, and our own script averages over energy, so counts and shares are approximate.", "A shell's centre is the mean energy of the middle 80% of its filled states, over all its element's atoms, and its marks are the means around their 10% and 90% points. Its count includes its share of the bonds, so a formally empty shell has one too.", "Energies are from the Fermi level, and states are counted down to −12 eV, or −17 for Ba 5p. A shell may have gaps between its marks, so its centre is a mean and needn't be a level. Weight in a distant band can pull a mark far out, and the centre too.", "Densities of states are of both spins, and are converged to about 5%, except beside narrow peaks and in dips. Those at the Fermi level are averaged over about 0.1 eV, so beside a steep edge they take in its tail.", "The empty d shell of Ba is projected on for the shares, and not for the counts.", "The d shell of Ba is wide enough to take in part of the neighbours' states, so its weight at the Fermi level can be too high.", "These states are calculated without spin–orbit coupling, which would split Ba 5p and Pt 5d."], "caution": "Some of these results are doubtful; see the notes after them.", "structure": {"cell": {"a": 7.74, "b": 4.493, "c": 9.314, "beta": 92.16}, "sites": [["Ba", "2m", 0.2615, 0, 0.3879], ["Ba", "2m", 0.2843, 0, 0.8489], ["Pt", "2n", 0.4378, 0.5, 0.6329], ["Ag", "1b", 0, 0.5, 0], ["Ag", "2n", 0.0786, 0.5, 0.6362], ["Ag", "2n", 0.3501, 0.5, 0.1202]], "relaxed_in": "r²SCAN", "starting_structure": "a calculated one from the Alexandria database"}, "values": {"filled_shells": {"Ba 5p": {"electrons_per_atom": 6.0, "centre_eV": -13.86, "lower_mark_eV": -14.1, "upper_mark_eV": -13.7}, "Pt 5d": {"electrons_per_atom": 9.4, "centre_eV": -2.57, "lower_mark_eV": -4.0, "upper_mark_eV": -1.4}, "Ag 4d": {"electrons_per_atom": 9.9, "centre_eV": -4.73, "lower_mark_eV": -5.3, "upper_mark_eV": -4.0}}, "states_at_the_fermi_level_per_eV_per_atom": 0.3, "mean_states_per_eV_per_atom_in_ranges_from_the_fermi_level": {"−1.5 to 0 eV": 0.42, "−0.3 to 0 eV": 0.29, "0 to 0.3 eV": 0.39, "0 to 1.5 eV": 0.57}, "shares_at_the_fermi_level_percent": {"Ba 5d": 45, "Pt 5d": 9, "Ag 4d": 3, "the rest": 43}, "states_at_the_fermi_level_per_eV_per_atom_of_its_element": {"Ba 5d": 0.37, "Pt 5d": 0.15, "Ag 4d": 0.022}}, "ground_state": {"method": "r²SCAN", "program": "our DFT code", "energy_above_hull_meV_per_atom": 84, "magnetic_order": "none"}, "notes_on_the_results": {"notes": ["Within 1.5 eV of the Fermi level the density of states, per eV and atom and averaged over about 0.1 eV, is highest (0.90) at the upper end of that range. Within 1.5 eV of the Fermi level it is lowest (0.28) at −0.15 eV.", "The rest of the states lies in shells that aren't named, such as most elements' outer s, or in no orbital, as between the atoms. At the Fermi level it is so large that the named shells are a poor description. Most metals' empty p shells aren't projected on, so their neighbours' counts and shares take in part of that weight."]}, "run_times": {"this_property": ["Our DFT code, r²SCAN single point with density of states, 2 runs (11 atoms, 160 k-points, 945-point k-mesh for the density of states): 39 to 43 s each on 16 vCPUs (AMD EPYC).", "Of these, the runs added for the analysis of the shells (methods run: r²SCAN) used 11 vCPU-minutes.", "Of these, the runs added for the analysis of the Fermi level (methods run: r²SCAN) used 10 vCPU-minutes.", "A calculation may also rest on runs that weren't added for it."]}}